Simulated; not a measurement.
{"formula": "ErZnAsO", "space_group": "P4/nmm", "property": "surface energy and band edges", "of": {"face": "(1 0 1)", "termination": "Er, with ZnO at 0.43 Å beneath it as cut"}, "method": {"name": "r²SCAN on a slab, with HSE06 for the band edges that are marked so", "program": "our DFT code", "known_error": "In our tests on ten faces, ionisation energies were on average 0.4 eV off in HSE06 and 0.8 in r²SCAN, and up to 1.1 and 1.7 too low (MgO), and seven faces' affinities 0.3 and 0.4 eV off on average, and up to 0.9 and 1.2; the surface energy is untested."}, "notes": ["The band edges are the crystal's own, and leave out the face's states in the gap.", "The cut breaks 10.6 Er–As (3.26 Å), 5.3 Er–O (2.22 Å) and 5.3 Zn–As (2.53 Å) bonds per nm², besides 5.3 Zn–Zn (2.76 Å) contacts, for the two new faces together.", "The band edges leave out the 4f levels of Er, which may really lie in the gap and set the ionisation energy or the affinity.", "The slab is bare and stoichiometric. A learned potential (PET-OMat) chose its cut and starting positions, from which r²SCAN relaxed it, with its middle held. A reconstruction may have been missed.", "The remaining notes are on the crystal's structure and ground state.", "Er is calculated as trivalent, with its 4f electrons held in the core, so their moment and levels are left out. Its PAW file is pslibrary's, regenerated with an added f projector that was set by agreement with VASP.", "The gap in r²SCAN is typically 20 to 30% too narrow, by our tests."], "values": {"surface_energy_J_per_m2": 0.96, "ionisation_energy_eV": 3.22, "electron_affinity_eV": 1.65, "ionisation_energy_hse06_eV": 3.34, "electron_affinity_hse06_eV": 1.6, "gap_at_face_eV": 1.37, "filled_surface_states_above_valence_top_eV": 0.19, "tensile_surface_stress_averaged_over_directions_N_per_m": 0.6, "outer_atoms_move_out_from_slab_middle_A": {"Er": -0.27}}, "structure": {"origin_choice": 2, "cell": {"a": 3.901, "c": 8.821}, "sites": [["Er", "2c", 0.25, 0.25, 0.3799], ["Zn", "2a", 0.75, 0.25, 0], ["As", "2c", 0.25, 0.25, 0.817], ["O", "2b", 0.75, 0.25, 0.5]], "relaxed_in": "r²SCAN", "starting_structure": "a calculated one from the Materials Project", "slab": {"atoms": 40, "thickness_A": 17.8, "surface_cell": {"a": 3.9, "b": 9.65, "gamma": 90.0}}}, "ground_state": {"method": "r²SCAN", "program": "our DFT code", "energy_above_hull_meV_per_atom": 0, "magnetic_order_without_4f_moments": "none"}, "notes_on_the_results": {"notes": ["Another cut of this face gives 0.99 J/m²."]}, "run_times": {"this_property": ["The learned potential PET-OMat, first guess at the structure, which DFT may not use (8 atoms): 10 s on 4 vCPUs (AMD EPYC).", "The learned potential PET-OMat, screening and relaxations of candidate slabs, 3 runs (at most 128 atoms): from 41 s (1 face) to 3.2 min (12 faces) on 16 vCPUs, summing to 4.9 min.", "Our DFT code, r²SCAN relaxation in a fixed cell, 9 runs (cell with vacuum): from 14 s (32 atoms, 9 k-points, 5 steps) to 46 s (48 atoms, 49 k-points, 4 steps) on 16 vCPUs (AMD EPYC), summing to 4.3 min.", "Our DFT code, r²SCAN single point, 12 runs: from 8 s (8 atoms, 108 k-points) to 53 s (32 atoms, 12 k-points, cell with vacuum) on 4 vCPUs (AMD EPYC), summing to 5.8 min.", "Our DFT code, r²SCAN single point, 7 runs: from 20 s (40 atoms, 18 k-points, cell with vacuum) to 84 s (48 atoms, 100 k-points, cell with vacuum) on 16 vCPUs (AMD EPYC), summing to 4.6 min.", "Our DFT code, r²SCAN single point with band energies, 3 runs (bands at 21 k-points, cell with vacuum): from 41 s (40 atoms, 18 k-points) to 47 s (48 atoms, 12 k-points) on 16 vCPUs (AMD EPYC), summing to 2.2 min.", "Our DFT code, r²SCAN single point with band energies (8 atoms, 64 k-points, bands at 1 k-point): 7 s on 4 vCPUs (AMD EPYC).", "Our DFT code, HSE06 single point with band energies (8 atoms, 64 k-points, bands at 1 k-point): 26 s on 16 vCPUs (AMD EPYC).", "Our DFT code, HSE06 single point, 4 runs (cell with vacuum): from 5.0 min (24 atoms, 8 k-points) to 46 min (32 atoms, 16 k-points) on 16 vCPUs (AMD EPYC), summing to 1.7 h.", "Together these used 32 vCPU-hours.", "These runs were for 5 cuts of its faces together."]}}